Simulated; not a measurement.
{"material": "amorphous Al₉₀Si₁₀ oxide", "family": "amorphous high-κ oxides", "design": {"base": "Al", "second": "Si", "second_percent": 10, "third": null, "third_percent": 0, "fourth": null, "fourth_percent": 0, "nitrogen": 0}, "nominal_atomic_percent": {"Al": 35.29, "O": 60.78, "Si": 3.92}, "method": "One cell of this glass, which learned potentials quenched from the melt and DFT then relaxed. One cell's values scatter about the glass's. Springs kept the hot anions from pairing. So fast a quench leaves more disorder than a real glass has, and the composition may really crystallise or unmix. VASP then calculated the cells in r²SCAN+rVV10 at one k-point, without spin. A learned potential proposes how the ions follow a strain or a field, and directions in which it slides are pinned. That can leave one cell's modulus a fifth too high. The moduli are Voigt's averages, an upper bound. Neighbours are counted within 1.32 times the cation's usual distance to its three nearest anions, and their means are over the cations. The mean bond length averages each kind of bond's median. The formation energy is from the elements' crystals and molecules, with no correction. The electrons' responses are plain r²SCAN's. The spectrum is of independent electrons on a finer mesh, with the empty bands raised by HSE06's shift. Tauc's line is fitted where α is 30,000 to 200,000 per cm, and no gap is given where it ends well below the cells' lowest transitions. The index is at 633 nm, from ε∞ in a finite field, with that spectrum's dispersion.", "check_against_measurements": {"summary": "Against measurements on dense films and bulk glasses of oxides and oxynitrides, this method's mean error, and its root-mean-square error in a change, were: density 1% low and 5% (45 cases); Young's modulus 18% low and 21% (29 cases); index 1% high and 3% (34 cases); dielectric constant κ 3% low and 37% (76 cases); Tauc gap 13% low and 23% (31 cases, and 1 with no value). Over amorphous materials of all sorts, they were 1% high and 2% for 50 bond lengths, and 1% high and 13% for 53 coordination numbers. No formation energy or thermal conductivity was compared.", "properties": {"density": {"bar": "met", "least_change_taken_as_resolved": "12%"}, "Young's modulus": {"bar": "missed, with an error in a change of 21% (23% among films), against a bar of 11% and 64% for predicting no change", "least_change_taken_as_resolved": "26%"}, "refractive index": {"bar": "missed, with an error in a change of 4.1% among films, against a bar of 3.5% and 19% for predicting no change", "least_change_taken_as_resolved": "7%"}, "dielectric constant κ": {"bar": "missed, with an error in a change of 37% (45% among films), against a bar of 15% and 90% for predicting no change", "least_change_taken_as_resolved": "57%"}, "Tauc gap": {"bar": "missed, with an error in a change of 23%, against a bar of 9% and 39% for predicting no change", "least_change_taken_as_resolved": "26%"}, "mean bond length": {"bar": "missed, with an error in a change of 2.7% among films, against a bar of 2% and 22% for predicting no change", "least_change_taken_as_resolved": "4%"}, "mean coordination number": {"bar": "missed, with an error in a change of 13% (15% among films), against a bar of 10% and 69% for predicting no change", "least_change_taken_as_resolved": "17%"}}}, "atoms_in_the_cell": {"Al": 36, "O": 62, "Si": 4}, "density_g_per_cm3": 3.1, "youngs_modulus_gpa": 156.212, "mean_coordination": 4.55, "mean_bond_length_angstrom": 1.796, "formation_energy_ev_per_atom": -3.2, "bulk_modulus_gpa": 119.08, "shear_modulus_gpa": 60.956, "failures": [], "structure_from_the_learned_potential": {"cubic_cell_side_angstrom": 10.372, "positions_angstrom": {"Al": [[1.929, 7.114, 0.294], [3.879, 7.712, 7.76], [1.368, 4.347, 1.691], [5.525, 2.014, 5.386], [4.87, 10.199, 1.658], [0.462, 4.942, 9.056], [6.957, 9.967, 4.119], [8.002, 0.299, 8.74], [8.904, 4.087, 2.273], [9.317, 1.191, 2.706], [6.041, 4.758, 3.957], [8.917, 7.941, 5.341], [5.115, 7.504, 4.925], [0.16, 6.39, 3.821], [6.159, 8.92, 7.864], [6.512, 5.028, 0.984], [2.967, 0.262, 6.507], [1.889, 1.569, 2.216], [0.244, 9.831, 0.455], [3.245, 3.696, 4.206], [8.493, 5.155, 5.222], [3.747, 10.218, 4.045], [6.763, 4.256, 6.948], [3.106, 10.244, 9.445], [0.384, 3.09, 4.515], [9.492, 2.907, 7.549], [5.535, 1.946, 8.613], [3.062, 2.913, 9.745], [7.61, 9.48, 1.196], [7.294, 7.241, 2.814], [4.833, 7.78, 0.355], [8.617, 0.896, 5.7], [1.977, 8.22, 4.866], [9.027, 7.418, 8.103], [3.345, 6.414, 2.977], [9.469, 6.631, 0.822]], "O": [[4.143, 5.942, 7.914], [4.53, 5.958, 4.245], [2.196, 2.838, 0.941], [2.335, 7.527, 8.989], [3.424, 9.587, 7.827], [8.903, 1.196, 7.43], [6.366, 0.629, 0.984], [4.618, 3.694, 9.278], [9.801, 3.568, 9.064], [2.77, 4.701, 2.784], [0.824, 5.798, 7.571], [5.002, 3.279, 4.213], [1.466, 0.129, 9.854], [8.251, 5.114, 0.976], [6.636, 5.051, 8.449], [6.248, 0.293, 8.119], [8.393, 3.789, 6.502], [6.615, 5.293, 5.543], [7.183, 2.065, 9.499], [8.161, 10.183, 2.772], [3.77, 8.387, 4.127], [3.946, 9.399, 0.366], [7.843, 4.183, 3.697], [10.255, 4.842, 4.713], [7.87, 8.792, 8.291], [5.35, 5.956, 0.041], [2.159, 9.993, 5.07], [3.4, 7.072, 1.306], [0.211, 7.908, 4.922], [0.109, 3.24, 2.559], [6.241, 5.862, 2.513], [8.817, 10.152, 10.348], [2.002, 2.421, 3.869], [0.497, 8.051, 0.753], [5.269, 8.142, 6.539], [10.319, 5.665, 2.161], [3.278, 0.509, 2.426], [2.01, 3.738, 8.555], [0.407, 0.543, 1.947], [2.466, 7.578, 6.491], [1.829, 6.941, 3.601], [5.198, 8.056, 9.021], [8.636, 6.725, 3.973], [6.571, 8.158, 4.144], [2.826, 3.992, 5.869], [4.319, 0.775, 5.49], [0.114, 8.349, 7.715], [8.359, 2.316, 1.658], [0.519, 2.935, 6.403], [6.026, 8.562, 1.452], [8.581, 6.699, 6.537], [2.561, 1.702, 7.29], [5.418, 10.352, 3.349], [9.633, 1.64, 4.432], [9.526, 6.385, 9.446], [7.022, 1.215, 5.013], [5.762, 2.77, 6.99], [1.433, 5.376, 0.181], [8.333, 7.815, 1.492], [4.019, 1.412, 9.502], [6.061, 3.356, 1.188], [8.302, 9.563, 5.411]], "Si": [[6.997, 2.13, 0.76], [1.326, 7.305, 7.649], [2.046, 3.187, 7.006], [5.111, 5.227, 8.929]]}}, "structure_relaxed_by_dft": {"cubic_cell_side_angstrom": 10.36, "positions_angstrom": {"Al": [[1.928, 7.112, 0.296], [3.871, 7.707, 7.749], [1.369, 4.342, 1.689], [5.515, 2.004, 5.379], [4.861, 10.19, 1.658], [0.462, 4.93, 9.049], [6.952, 9.956, 4.115], [7.989, 0.308, 8.735], [8.899, 4.085, 2.272], [9.309, 1.191, 2.704], [6.041, 4.744, 3.949], [8.899, 7.93, 5.331], [5.112, 7.482, 4.922], [0.152, 6.388, 3.807], [6.152, 8.912, 7.855], [6.494, 5.014, 0.984], [2.957, 0.265, 6.502], [1.888, 1.575, 2.224], [0.244, 9.829, 0.453], [3.249, 3.723, 4.207], [8.485, 5.156, 5.217], [3.742, 10.195, 4.038], [6.75, 4.256, 6.938], [3.104, 10.228, 9.439], [0.391, 3.088, 4.515], [9.48, 2.906, 7.549], [5.523, 1.946, 8.601], [3.06, 2.898, 9.735], [7.605, 9.469, 1.191], [7.273, 7.245, 2.794], [4.831, 7.768, 0.357], [8.61, 0.896, 5.696], [1.967, 8.204, 4.854], [9.007, 7.405, 8.093], [3.346, 6.423, 2.975], [9.454, 6.616, 0.816]], "O": [[4.134, 5.938, 7.898], [4.518, 5.935, 4.244], [2.202, 2.836, 0.946], [2.33, 7.511, 8.974], [3.411, 9.572, 7.82], [8.893, 1.196, 7.424], [6.36, 0.618, 0.976], [4.611, 3.685, 9.258], [9.789, 3.554, 9.071], [2.765, 4.708, 2.78], [0.823, 5.773, 7.555], [4.998, 3.269, 4.21], [1.464, 0.138, 9.832], [8.233, 5.101, 0.97], [6.633, 5.049, 8.44], [6.239, 0.296, 8.108], [8.382, 3.787, 6.497], [6.606, 5.295, 5.535], [7.178, 2.063, 9.484], [8.151, 10.174, 2.767], [3.768, 8.357, 4.112], [3.94, 9.383, 0.372], [7.836, 4.172, 3.698], [10.247, 4.838, 4.704], [7.861, 8.782, 8.287], [5.341, 5.948, 0.041], [2.16, 9.973, 5.062], [3.401, 7.059, 1.3], [0.205, 7.892, 4.917], [0.116, 3.231, 2.554], [6.23, 5.852, 2.511], [8.812, 10.148, 10.335], [2.014, 2.43, 3.877], [0.499, 8.051, 0.752], [5.262, 8.13, 6.531], [10.291, 5.647, 2.158], [3.27, 0.506, 2.424], [2.004, 3.739, 8.561], [0.412, 0.543, 1.947], [2.463, 7.56, 6.475], [1.816, 6.943, 3.573], [5.192, 8.046, 9.011], [8.62, 6.718, 3.962], [6.565, 8.147, 4.144], [2.826, 4.021, 5.866], [4.319, 0.757, 5.486], [0.109, 8.33, 7.699], [8.353, 2.313, 1.656], [0.522, 2.939, 6.403], [6.026, 8.537, 1.461], [8.573, 6.684, 6.526], [2.593, 1.725, 7.273], [5.412, 10.329, 3.345], [9.619, 1.646, 4.427], [9.516, 6.376, 9.431], [7.014, 1.214, 5.01], [5.752, 2.771, 6.977], [1.421, 5.379, 0.187], [8.328, 7.805, 1.483], [4.024, 1.402, 9.501], [6.043, 3.344, 1.192], [8.295, 9.553, 5.4]], "Si": [[6.988, 2.126, 0.759], [1.323, 7.283, 7.633], [2.05, 3.206, 7.004], [5.101, 5.222, 8.915]]}}, "run_times": ["melt and quench on the learned potential PET-MAD-S 1.6 (with VASP's single points, to correct its pressure), 6 runs (102 atoms): 6,666 to 7,179 s each on 4 vCPUs (AMD EPYC).", "r²SCAN+rVV10 relaxation in VASP, 6 runs (102 atoms): 213 to 382 s each on 16 vCPUs (AMD EPYC).", "r²SCAN response to a field in VASP, 4 runs (102 atoms): 544 to 896 s each on 16 vCPUs (AMD EPYC).", "r²SCAN+rVV10 force constants in VASP, 4 runs (102 atoms): 248 to 626 s each on 16 vCPUs (AMD EPYC, Intel Xeon).", "r²SCAN+rVV10 elastic constants in VASP, 6 runs (102 atoms): 516 to 923 s each on 16 vCPUs (AMD EPYC, Intel Xeon).", "HSE06 levels in VASP, 4 runs (102 atoms): 75 to 307 s each on 16 vCPUs (AMD EPYC, Intel Xeon).", "r²SCAN optical spectrum in VASP, 4 runs (102 atoms): 238 to 751 s each on 16 vCPUs (AMD EPYC, Intel Xeon)."]}